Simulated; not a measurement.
{"formula": "K2Tl3NpO6", "space_group": "C2/m", "property": "band gap", "method": {"name": "HSE06, without phonons or spin–orbit coupling, but for the values that name the coupling", "program": "dft", "known_error": "In our three tests on gaps that end in an empty f level, HSE06 without spin–orbit coupling lay 0 to 1.1 eV above the measured optical gap."}, "notes": ["The change that spin–orbit coupling makes to the gap is from HSE06 made self-consistent with it.", "Coordinates of k are in the reciprocal axes of the conventional cell."], "structure": {"cell": {"a": 6.567, "b": 11.455, "c": 6.408, "beta": 107.65}, "sites": [["K", "4g", 0, 0.1684, 0], ["Tl", "2c", 0, 0, 0.5], ["Tl", "4h", 0, 0.3428, 0.5], ["Np", "2b", 0, 0.5, 0], ["O", "4i", 0.3203, 0, 0.2348], ["O", "8j", 0.1878, 0.379, 0.173]], "relaxed_in": "r²SCAN", "starting_structure": "a calculated one from the Alexandria database"}, "values": {"band_gap_eV": 2.17, "gap_type": "indirect, but nearly direct", "valence_top_at": "Γ", "conduction_bottom_at": "zone-boundary point k = (0, 1, 0)", "least_direct_gap_eV": 2.19, "least_direct_gap_at": "Γ", "band_gap_with_spin_orbit_eV": 1.96, "gap_type_with_spin_orbit": "direct, or nearly so", "least_direct_gap_with_spin_orbit_eV": 1.96}, "ground_state": {"method": "r²SCAN", "program": "dft", "energy_above_hull_meV_per_atom": 59, "band_gap_eV": 0.86, "band_gap_with_spin_orbit_eV": 0.74, "magnetic_order": "none"}, "notes_on_the_results": {"notes": ["The coupling changes the ground state's gap by at most a third, and on average narrows its direct gaps by under a third of the least one, so the bands are taken not to be inverted by it."]}, "run_times": {"this_property": ["HSE06 single point with band energies, 3 runs (12 atoms): from 58 s (60 k-points, bands at 5 k-points) to 1.7 min (80 k-points, bands at 4 k-points) on 16 vCPUs, summing to 4.3 min.", "HSE06+SOC single point with band energies (12 atoms, 60 k-points, bands at 1 k-point): 5.7 min on 32 vCPUs (Intel Xeon).", "Together these used 4.2 vCPU-hours."]}}